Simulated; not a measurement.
{"formula": "Mn2Hg5", "space_group": "P4/mbm", "property": "Bader charges", "method": {"name": "r²SCAN, with Bader's analysis of the density", "program": "our DFT code", "known_error": "In our tests on over 100 crystals, our DFT code's and VASP's mean charges of an element differed by 0.01 e in the median, and by about 0.3 e at most, in perchlorates, where our DFT code's match a calculation with all the electrons."}, "notes": ["Sites are numbered by element in the order of the structure's list, and are given only where an element's atoms differ by 0.05 e or more.", "A Bader charge is not an oxidation state: in a salt it's usually smaller, and in an alloy it also counts how the atoms share the space.", "Our own script averages the atoms' charges, and gives any maximum of the density on a bond between two like atoms of a non-metal or metalloid to those atoms.", "Electrons between the atoms, as in an electride, count as an atom's unless the density has a maximum there.", "The values leave out spin–orbit coupling.", "The remaining notes are on the crystal's structure and ground state.", "r²SCAN can give a metal moments that are too large, or that the real one lacks, and can choose the wrong order."], "structure": {"cell": {"a": 9.846, "c": 3.024}, "sites": [["Mn", "4g", 0.1798, 0.6798, 0], ["Hg", "2c", 0, 0.5, 0.5], ["Hg", "8j", 0.0638, 0.2038, 0.5]], "relaxed_in": "r²SCAN", "starting_structure": "a measured one from the Crystallography Open Database"}, "values": {"mean_charges_e": {"Mn": 0.78, "Hg": -0.31}, "charges_of_unlike_sites_e": {"Hg1": -0.37, "Hg2": -0.3}, "mean_basin_volumes_Å3": {"Mn": 13.7, "Hg": 23.8}}, "ground_state": {"method": "r²SCAN", "program": "our DFT code", "energy_above_hull_meV_per_atom": 26, "magnetic_order": "antiferromagnetic"}, "run_times": {"this_property": ["Our DFT code, r²SCAN single point with Bader charges (28 atoms, 144 k-points, spin-polarised): 2.6 min on 16 vCPUs (Intel Xeon)."]}}